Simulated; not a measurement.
{"formula": "AsTeSe3", "space_group": "P2_1/m", "property": "electric field gradients and quadrupole couplings", "method": {"name": "r²SCAN+rVV10", "program": "dft", "known_error": "In our tests on 74 crystals, 83 quadrupole couplings of various elements lay typically 10% from the measured ones, and within 25% four times in five, though small ones can be far off."}, "notes": ["The gradients are for atoms at rest. Vzz is the tensor's principal value of largest size. A coupling is the size of eQVzz/h, for the isotope's tabulated quadrupole moment Q (Stone, IAEA, INDC(NDS)-0833, 2021). A site's number counts its element's sites in the structure's order.", "Spin–orbit coupling is left out, which can move the gradients at and beside Te. In our tests it moved some heavy elements' by next to nothing, and Bi's in Bi₂Se₃ by over half."], "caution": "Some of these results are doubtful; see the notes after them.", "structure": {"cell": {"a": 7.44, "b": 3.771, "c": 9.359, "beta": 90.07}, "sites": [["As", "2e", 0.0548, 0.25, 0.1927], ["Te", "2e", 0.4418, 0.25, 0.8095], ["Se", "2e", 0.0387, 0.25, 0.648], ["Se", "2e", 0.3959, 0.25, 0.3438], ["Se", "2e", 0.7775, 0.25, 0.0265]], "relaxed_in": "r²SCAN+rVV10", "starting_structure": "a calculated one from the Alexandria database"}, "values": {"sites": {"As": {"Vzz_1e21_V_per_m2": -5.01, "asymmetry": 0.35, "Vzz_axis": "at 63° to its shortest bond (to Se)", "isotope": "75As", "quadrupole_coupling_size_MHz": 37.7, "highest_NQR_line_MHz": 19.2}, "Te": {"Vzz_1e21_V_per_m2": -58.7, "asymmetry": 0.03}, "Se1": {"Vzz_1e21_V_per_m2": -29.9, "asymmetry": 0.54}, "Se2": {"Vzz_1e21_V_per_m2": -17.4, "asymmetry": 0.12}, "Se3": {"Vzz_1e21_V_per_m2": 20.7, "asymmetry": 0.91}}}, "ground_state": {"method": "r²SCAN+rVV10", "program": "dft", "energy_above_hull_meV_per_atom": 87, "magnetic_order": "none"}, "notes_on_the_results": {"notes": ["By Löwdin's projections, As's p orbital along the axis of Vzz holds 1.00 electrons, and the two across it 0.91 each on average. These counts move charge from anions to cations, so they compare only between sites with like neighbours, and to about 0.03 electron. In our tests an imbalance of under 0.2 electron followed the gradient poorly.", "At Te, Se1, Se2 and Se3, a coarser mesh of k-points may change the gradient by up to a quarter, or by 0.04 × 10²¹ V/m² where it is small.", "Where the asymmetry is near 1, Vzz's sign and axis say little."]}, "run_times": {"this_property": ["r²SCAN+rVV10 single point with electric field gradients, 2 runs (10 atoms): 27 s (720 k-points) and 48 s (1,512 k-points) on 16 vCPUs (AMD EPYC).", "r²SCAN+rVV10 single point (10 atoms, 336 k-points): 19 s on 16 vCPUs (AMD EPYC).", "Together these used 25 vCPU-minutes."]}}